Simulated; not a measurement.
{"formula": "MgNiZn", "space_group": "I4mm", "property": "relaxed structure and formation energy", "method": {"name": "r²SCAN", "program": "dft", "known_error": "On alloys and other crystals with few anions or none in our tests, it missed measured formation enthalpies by 0.05 eV per atom and volumes by 1.5% on average. Its competing phases and elements may have used any of our builds. Put on one zero, their energies agreed within 0.13 meV per atom in nine of ten, but about one magnetic run in fifty ended in another state."}, "notes": ["A learned potential took the relaxation's first steps, and DFT finished it. No distortion of lower symmetry was looked for, except any that an order of spins or orbitals brings, so the crystal may be unstable against one.", "The hull is built from a list of measured and predicted phases of these elements, in the same method. Most of those were relaxed by a learned potential and then loosely by DFT, which in a few left the potential's cell as it was.", "In our tests the cohesive energies of 22 transition metals missed by 0.4 eV per atom on average, and a compound carries its elements' errors in proportion.", "The states at the Fermi level are averaged over about 0.1 eV.", "The formation energy is relative to hcp Mg, ferromagnetic fcc Ni and hcp Zn."], "structure": {"cell": {"a": 3.001, "c": 9.383}, "sites": [["Mg", "2a", 0, 0, 0], ["Ni", "2a", 0, 0, 0.3297], ["Zn", "2a", 0, 0, 0.7002]], "relaxed_in": "r²SCAN", "before_relaxation": {"source": "a calculated one from the Alexandria database", "space_group": "I4mm", "cell": {"a": 3.054, "c": 9.383}, "sites": [["Mg", "2a", 0, 0, 0], ["Ni", "2a", 0, 0, 0.331], ["Zn", "2a", 0, 0, 0.6993]]}}, "values": {"formation_energy_eV_per_atom": -0.153, "energy_above_hull_meV_per_atom": 105, "cohesive_energy_eV_per_atom": 2.76, "band_gap_eV": 0.0, "states_at_fermi_level_per_eV_per_atom": 0.44, "unenhanced_sommerfeld_coefficient_mJ_per_K2_per_mol_of_atoms": 1.03, "density_g_per_cm3": 5.83, "volume_Å3_per_atom": 14.09, "magnetic_order": "none", "dimensions_of_bonding": 3, "is_polar": true, "nearest_neighbours_Å": {"Ni–Zn": 2.45, "Mg–Ni": 2.66}, "neighbours": {"Mg": "5 Ni (4 at 2.66 and 1 at 3.09 Å), 5 Zn (1 at 2.81 and 4 at 2.83 Å) and 4 Mg at 3.00 Å", "Ni": "4 Zn at 2.45 Å, 5 Mg (4 at 2.66 and 1 at 3.09 Å) and 4 Ni at 3.00 Å", "Zn": "4 Ni at 2.45 Å, 5 Mg (1 at 2.81 and 4 at 2.83 Å) and 4 Zn at 3.00 Å"}, "lowest_mixture_of_other_formulas": [{"formula": "Mg2NiZn3", "space_group": "R-3m", "share_of_atoms": 0.5, "formation_energy_eV_per_atom": -0.253, "structure_is_from": "Alexandria"}, {"formula": "Mg2Ni3Zn", "space_group": "P6_3/mmc", "share_of_atoms": 0.5, "formation_energy_eV_per_atom": -0.211, "structure_is_from": "OQMD"}], "energy_above_that_mixture_meV_per_atom": 79}, "notes_on_the_results": {"notes": ["The crystal lies 105 meV per atom above another structure of this formula, one built by analogy with a form of MgCoZn, in space group Imma. That structure has a formation energy of −0.257 eV per atom and 14.1 Å³ per atom, and is listed with 6 atoms in its primitive cell. On its own mesh of k-points, that structure's gap is zero in r²SCAN.", "Weak moments appear on a coarse mesh of k-points, but not on the finest."]}, "run_times": {"relaxation_and_ground_state": ["The learned potential PET-OMat, first guess at the structure, which DFT may not use (3 atoms): 9 s on 4 vCPUs (AMD EPYC).", "r²SCAN single point, 8 runs: from 7 s (3 atoms, 800 k-points, light settings) to 25 s (3 atoms, 800 k-points, spin-polarised, light settings) on 4 vCPUs (Intel Xeon), summing to 2.0 min.", "r²SCAN relaxation, 2 runs (3 atoms, 864 k-points, spin-polarised): 48 s (6 steps) and 58 s (7 steps) on 4 vCPUs (Intel Xeon).", "r²SCAN relaxation, 2 runs (3 atoms, 6,561 k-points, spin-polarised, 7 steps): 22 to 45 s each on 16 vCPUs.", "r²SCAN single point with band energies (3 atoms, 972 k-points, bands at 544 k-points): 18 s on 4 vCPUs (Intel Xeon).", "Together these used 35 vCPU-minutes."]}}